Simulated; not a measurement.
{"formula": "HoVO4", "space_group": "I4_1/amd", "property": "relaxed structure and formation energy", "method": {"name": "r²SCAN", "program": "our DFT code", "known_error": "On compounds of trivalent lanthanides with 4f in the core in our tests, it missed measured volumes by 1.5% and five formation enthalpies by 0.1 eV per atom on average. Its competing phases and elements may have used one too. Put on one zero, their energies agreed within 0.13 meV per atom in nine of ten, but about one magnetic run in fifty ended in another state."}, "notes": ["A learned potential took the relaxation's first steps, and DFT finished it. No distortion of lower symmetry was looked for, except any that an order of spins or orbitals brings, so the crystal may be unstable against one.", "The hull is built from a list of measured and predicted phases of these elements, in the same method. Most of those were relaxed by a learned potential and then loosely by DFT, which in a few left the potential's cell as it was.", "Ho is calculated as trivalent, with its 4f electrons held in the core, so their moment and levels are left out. Its PAW file is pslibrary's, regenerated with an added f projector that was set by agreement with VASP.", "The gap in r²SCAN is usually too narrow, but the 4f levels that are left out, above all Pr's and Tb's, can really lie inside a wide gap, and make the real one narrower still."], "structure": {"origin_choice": 2, "cell": {"a": 7.09, "c": 6.25}, "sites": [["Ho", "4a", 0, 0.75, 0.125], ["V", "4b", 0, 0.25, 0.375], ["O", "16h", 0, 0.0653, 0.2001]], "relaxed_in": "r²SCAN", "before_relaxation": {"source": "a measured one from the Crystallography Open Database", "space_group": "I4_1/amd", "origin_choice": 2, "cell": {"a": 7.121, "c": 6.293}, "sites": [["Ho", "4a", 0, 0.75, 0.125], ["V", "4b", 0, 0.25, 0.375], ["O", "16h", 0, 0.064, 0.203]]}}, "values": {"formation_energy_eV_per_atom": -3.318, "energy_above_hull_meV_per_atom": 0, "band_gap_eV": 3.33, "gap_is_direct": true, "least_direct_gap_eV": 3.33, "density_g_per_cm3": 5.92, "volume_Å3_per_atom": 13.09, "magnetic_order_without_4f_moments": "none", "dimensions_of_bonding": 3, "is_polar": false, "nearest_neighbours_Å": {"V–O": 1.71, "Ho–O": 2.28}, "neighbours": {"Ho": "8 O (4 at 2.28 and 4 at 2.42 Å) [distorted HoO₈ triangular dodecahedron]", "V": "4 O at 1.71 Å [VO₄ tetrahedron, angles 100 to 114°]", "O": "1 V at 1.71 Å and 2 Ho at 2.28 and 2.42 Å"}, "shortest_distances_of_other_pairs_Å": {"Ho–V": 3.12, "Ho–Ho": 3.87, "V–V": 3.87}, "lowest_mixture_of_other_formulas": [{"formula": "Ho5V2O12", "space_group": "C2/m", "share_of_atoms": 0.633, "formation_energy_eV_per_atom": -3.561, "structure_is_from": "Alexandria"}, {"formula": "V2O5", "space_group": "P4/n", "share_of_atoms": 0.35, "formation_energy_eV_per_atom": -2.478, "structure_is_from": "our own calculations"}, {"formula": "O2", "space_group": "C2/m", "share_of_atoms": 0.017, "formation_energy_eV_per_atom": -0.028, "structure_is_from": "the Materials Project"}], "energy_above_that_mixture_meV_per_atom": -195}, "measured": ["Measured at an unlisted temperature: a = 7.121 Å and c = 6.293 Å (Fuess and Kallel, Journal of Solid State Chemistry 5, 11, 1972; COD 1526061). The relaxed volume is 1.6% smaller. In the measured cell, the relaxed fractional coordinates put every atom within 0.02 Å of its measured place.", "The measured bulk modulus is 143 GPa, at room temperature, by x-ray diffraction under pressure (quoted by Errandonea and Garg, arXiv:1805.12418, 2018).", "The measured pressure of the first change of structure is 8.2 GPa, to the scheelite type, under quasi-hydrostatic pressure, at room temperature, by x-ray diffraction, on a powder (Garg et al., arXiv:1405.1889, 2014).", "The measured highest Raman-active phonon that isn't an LO mode is 891 cm⁻¹, the highest Raman-active mode, at room temperature, by Raman scattering (quoted by Barros de Oliveira, thesis, 2012).", "The measured elastic constants are C₁₁ = 246.4 GPa, C₃₃ = 310.5 GPa, C₄₄ = 48.5 GPa and C₆₆ = 16.1 GPa (quoted by Errandonea and Garg, arXiv:1805.12418, 2018).", "Measured: band gap 3.79 eV (optical absorption).", "Measured: volume 13.30 Å³/atom (diffraction)."], "notes_on_the_results": {"notes": ["The formation energy is relative to hcp Ho (with weak ferromagnetic 5d moments in r²SCAN; another order or stacking of that metal may lie slightly lower), bcc V and O₂ molecules.", "The V₂O₅ in the mixture lies 12 meV per atom below a measured form, which is in space group Pmmn (COD 2020756).", "Only estimates put some other structures of this formula higher, so one may still be lower. They rest partly on a stored DFT result in our DFT code's r²SCAN+rVV10, shifted by a fit to the scale of our DFT code's r²SCAN, and partly on structures that a learned potential relaxed, and DFT didn't. Of those with another symmetry than this one, the nearest are in space groups I4_1/a and P2/c, and are estimated to lie about 20 and 85 meV per atom higher.", "The relaxed crystal is itself among the listed phases, one from the Materials Project, and the Materials Project or the COD lists a sample in its space group.", "Formation energies here have false steps from one lanthanide to the next. In our tests against measurement, and relative to La₂O₃, the sesquioxides in plain r²SCAN are bound too weakly by 0.4 eV for each Pr, 0.25 for Nd and 0.1 for Sm, and too strongly for Tb to Tm. The steps are smaller in alloys. The energy above the hull mostly cancels these steps. These calculations overstate the lanthanides' contraction. In our r²SCAN tests against measured cells, insulators' volumes were typically 2% too large with Pr or Nd and 1 to 2% too small with Dy to Tm, against 0.5% too large with Y, La or Lu.", "No moments survive from a start with parallel spins.", "The band gap is direct, at Γ."]}, "run_times": {"relaxation_and_ground_state": ["Our DFT code, r²SCAN single point, 2 runs (12 atoms): 9 s (4×4×4 k-mesh, spin-polarised) and 13 s (256 k-points) on 4 vCPUs (AMD EPYC).", "Our DFT code, r²SCAN relaxation (12 atoms, 4×4×4 k-mesh, 6 steps): 9 s on 4 vCPUs (AMD EPYC).", "Our DFT code, r²SCAN single point with band energies, 3 runs (12 atoms, 4×4×4 k-mesh): from 5 s (bands at 9 k-points) to 11 s (bands at 60 k-points) on 4 vCPUs (AMD EPYC), summing to 22 s.", "Together these used 3.5 vCPU-minutes."]}}